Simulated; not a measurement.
{"formula": "FeNi5Pd2", "space_group": "I4/mmm", "property": "electric field gradients and quadrupole couplings", "method": {"name": "r²SCAN", "program": "our DFT code", "known_error": "In our tests on 74 crystals, none a known magnet or with a U, 83 quadrupole couplings lay typically 10% from the measured ones, but small ones can be far off, and in four salts with nearly degenerate d orbitals Fe's Mössbauer splittings were mostly 1.6 to 3 times too large."}, "notes": ["The gradients are for atoms at rest. Vzz is the tensor's principal value of largest size. A coupling is the size of eQVzz/h, for the isotope's tabulated quadrupole moment Q (Stone, IAEA, INDC(NDS)-0833, 2021). A site's number counts its element's sites in the structure's order.", "The gradient at Pd is what is left of large parts that cancel. In our repeats of gradients over 0.3 × 10²¹ V/m² that passed our other checks, our DFT code's and VASP's sizes differed by over a quarter at 3 of 36 sites of Pd and 12 of 55 of Pt.", "The gradients are those of the magnetic state, whose order, uneven filling of the orbitals or slight distortion can give a site a gradient or an asymmetry that the structure's symmetry forbids. Where it makes a site's atoms differ, the largest is given. An NQR line leaves out the hyperfine field of that order, which would split it.", "The remaining notes are on the crystal's structure and ground state.", "r²SCAN puts the magnetic metals Cr, Fe and Co too low in energy beside many of their compounds, so one that has been made can seem unstable, most of all where that element is among its competing phases.", "r²SCAN can give a metal moments that are too large, or that the real one lacks, and can choose the wrong order."], "caution": "Some of these results are doubtful; see the notes after them.", "structure": {"cell": {"a": 3.669, "c": 14.107}, "sites": [["Fe", "2a", 0, 0, 0], ["Ni", "2b", 0, 0, 0.5], ["Ni", "8g", 0, 0.5, 0.1159], ["Pd", "4e", 0, 0, 0.2524]], "relaxed_in": "r²SCAN", "starting_structure": "a calculated one from the Alexandria database"}, "values": {"sites": {"Fe": {"Vzz_1e21_V_per_m2": -0.5, "asymmetry": 0.0}, "Ni1": {"Vzz_1e21_V_per_m2": 0.93, "asymmetry": 0.0, "Vzz_axis": "along c", "isotope": "61Ni", "quadrupole_coupling_size_MHz": 3.63, "highest_NQR_line_MHz": 1.81}, "Ni2": {"Vzz_1e21_V_per_m2": 1.91, "asymmetry": 0.17, "Vzz_axis": "at right angles to c", "isotope": "61Ni", "quadrupole_coupling_size_MHz": 7.48, "highest_NQR_line_MHz": 3.76}, "Pd": {"Vzz_1e21_V_per_m2": 1.6, "asymmetry": 0.0, "isotope": "105Pd", "quadrupole_coupling_size_MHz": 25.5, "highest_NQR_line_MHz": 7.66}}}, "ground_state": {"method": "r²SCAN", "program": "our DFT code", "energy_above_hull_meV_per_atom": 44, "magnetic_order": "ferromagnetic"}, "notes_on_the_results": {"notes": ["By Löwdin's projections, Ni1's d orbitals hold 8.80 electrons, and dxy + dx²−y² − (dxz + dyz)/2 − dz² is +0.03, with z along the axis of Vzz; Ni2's d orbitals hold 8.80 electrons, and dxy + dx²−y² − (dxz + dyz)/2 − dz² is +0.07, with z along the axis of Vzz. These counts move charge from anions to cations, so they compare only between sites with like neighbours, and to about 0.03 electron. A positive imbalance makes Vzz more positive, but uneven p orbitals, which aren't counted, often outweigh it.", "The gradient at Ni1 and Ni2 is less sure than the known error says. In our repeats of gradients over 0.3 × 10²¹ V/m² that passed our other checks, our DFT code's and VASP's sizes differed by over a quarter at 17 of 48 sites of Ni and 12 of 44 of Ir, against 4% of all others.", "At Fe and Pd, a coarser mesh of k-points may change the gradient by up to a quarter, or by 0.04 × 10²¹ V/m² where it is small."]}, "run_times": {"this_property": ["Our DFT code, r²SCAN single point with electric field gradients, 2 runs (8 atoms, spin-polarised): 47 s (1,944 k-points) and 75 s (4,096 k-points) on 16 vCPUs (AMD EPYC).", "Our DFT code, r²SCAN single point (8 atoms, 1,125 k-points, spin-polarised): 1.8 min on 4 vCPUs (AMD EPYC).", "Together these used 40 vCPU-minutes."]}}